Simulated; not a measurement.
{"formula": "Rb4OIBr", "space_group": "Cmcm", "property": "spin–orbit splittings at the band edges", "method": {"name": "r²SCAN with spin–orbit coupling", "program": "dft", "known_error": "In our tests on 11 semiconductors with no atom heavier than tellurium, r²SCAN's split-off energies were typically 5% under the measured ones (in Carrier and Wei, arXiv:cond-mat/0403409), while its gaps are usually too narrow, and its spin splittings have had only one test against measurement (Sakano et al., arXiv:1205.3005)."}, "notes": ["The bands, and so the gap, were made self-consistent with spin–orbit coupling, with no atom moved.", "The crystal has an inversion, which with time reversal keeps every level twofold, so no band's spins are split."], "caution": "The crystal's structure or ground state is in some doubt; see the notes after the results.", "structure": {"cell": {"a": 7.681, "b": 17.624, "c": 7.69}, "sites": [["Rb", "4c", 0, 0.0939, 0.25], ["Rb", "4c", 0, 0.3973, 0.25], ["Rb", "8d", 0.25, 0.25, 0], ["O", "4c", 0, 0.2463, 0.25], ["I", "4c", 0, 0.6026, 0.25], ["Br", "4c", 0, 0.8888, 0.25]], "relaxed_in": "r²SCAN+rVV10", "starting_structure": "a calculated one from the Alexandria database"}, "values": {"r²SCAN_gap_without_the_coupling_eV": 1.12, "r²SCAN_gap_with_the_coupling_eV": 1.12, "valence_top_at": "Γ", "conduction_bottom_at": "Γ", "valence_spin_splitting_meV": 0, "valence_spin_splitting_coefficient_α_eV_Å": 0, "conduction_spin_splitting_meV": 0, "conduction_spin_splitting_coefficient_α_eV_Å": 0}, "ground_state": {"method": "r²SCAN+rVV10", "program": "dft", "energy_above_hull_meV_per_atom": 16, "magnetic_order": "none"}, "notes_on_the_results": {"notes": ["Without the coupling, neither edge is a threefold level that lies clear of the other bands, so no split-off energy is given.", "The remaining notes are on the crystal's structure and ground state.", "At its size, the gap in r²SCAN+rVV10 is typically 20 to 40% too narrow, by our tests, and can be under half the real one."]}, "run_times": {"this_property": ["r²SCAN single point, 2 runs (14 atoms): 16 s (3×3×3 k-mesh) and 36 s (90 k-points) on 4 vCPUs (Intel Xeon).", "r²SCAN single point with band energies (14 atoms, 3×3×3 k-mesh, bands at 47 k-points): 15 s on 16 vCPUs (Intel Xeon).", "r²SCAN single point with band energies (14 atoms, 3×3×3 k-mesh, bands at 4 k-points): 15 s on 4 vCPUs (Intel Xeon).", "r²SCAN+SOC single point with band energies (14 atoms, 3×3×3 k-mesh, with a search for the band edges over many further k-points): 28 s on 16 vCPUs (Intel Xeon).", "Together these used 16 vCPU-minutes."]}}